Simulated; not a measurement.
{"formula": "Ca2AgAu3Al4", "space_group": "P-4m2", "property": "relaxed structure and formation energy", "method": {"name": "r²SCAN", "program": "our DFT code", "known_error": "On alloys and other crystals with few anions or none in our tests, it missed measured formation enthalpies by 0.05 eV per atom and volumes by 1.5% on average. Its competing phases and elements may have used any of our builds. Put on one zero, their energies agreed within 0.13 meV per atom in nine of ten, but about one magnetic run in fifty ended in another state."}, "notes": ["A learned potential took the relaxation's first steps, and DFT finished it. No distortion of lower symmetry was looked for, except any that an order of spins or orbitals brings, so the crystal may be unstable against one.", "The values with spin–orbit coupling rest on a further run, with no atom moved. All the others leave it out. In our tests on six compounds, our DFT code and VASP differed by 0.01 eV per atom on average in the coupling's effect on the formation energy.", "The hull is built from a list of measured and predicted phases of these elements, in the same method. Most of those were relaxed by a learned potential and then loosely by DFT, which in a few left the potential's cell as it was.", "In our tests the cohesive energies of 22 transition metals missed by 0.4 eV per atom on average, and a compound carries its elements' errors in proportion.", "The states at the Fermi level are averaged over about 0.1 eV.", "A label such as Au1 counts that element's sites, in the structure's order.", "The formation energy is relative to fcc Ca, fcc Ag, fcc Au and fcc Al.", "Our list of phases has no other structure of this formula, so none was compared."], "structure": {"cell": {"a": 4.352, "c": 10.641}, "sites": [["Ca", "2g", 0, 0.5, 0.2515], ["Ag", "1a", 0, 0, 0], ["Au", "1b", 0.5, 0.5, 0], ["Au", "2g", 0, 0.5, 0.6328], ["Al", "1c", 0.5, 0.5, 0.5], ["Al", "1d", 0, 0, 0.5], ["Al", "2g", 0, 0.5, 0.8685]], "relaxed_in": "r²SCAN", "before_relaxation": {"source": "a calculated one from the Alexandria database", "space_group": "P-4m2", "cell": {"a": 4.366, "c": 10.814}, "sites": [["Ca", "2g", 0, 0.5, 0.2517], ["Ag", "1a", 0, 0, 0], ["Au", "1b", 0.5, 0.5, 0], ["Au", "2g", 0, 0.5, 0.6341], ["Al", "1c", 0.5, 0.5, 0.5], ["Al", "1d", 0, 0, 0.5], ["Al", "2g", 0, 0.5, 0.8678]]}}, "values": {"formation_energy_eV_per_atom": -0.602, "energy_above_hull_meV_per_atom": 16, "cohesive_energy_eV_per_atom": 3.77, "band_gap_eV": 0.0, "states_at_fermi_level_per_eV_per_atom": 0.42, "unenhanced_sommerfeld_coefficient_mJ_per_K2_per_mol_of_atoms": 0.99, "density_g_per_cm3": 7.31, "volume_Å3_per_atom": 20.16, "magnetic_order": "none", "formation_energy_with_spin_orbit_eV_per_atom": -0.627, "band_gap_with_spin_orbit_eV": 0.0, "states_at_fermi_level_with_spin_orbit_per_eV_per_atom": 0.43, "dimensions_of_bonding": 3, "is_polar": false, "nearest_neighbours_Å": {"Au–Al": 2.51, "Ag–Al": 2.59, "Ca–Au": 3.31}, "neighbours": {"Ca": "6 Au (4 at 3.31 and 2 at 3.45 Å), 8 Al (4 at 3.33 and 4 at 3.42 Å) and 2 Ag at 3.45 Å", "Ag": "4 Al at 2.59 Å, 4 Au at 3.08 Å and 4 Ca at 3.45 Å [distorted cuboctahedron]", "Au1": "4 Al at 2.59 Å, 4 Ag at 3.08 Å and 4 Ca at 3.45 Å [distorted cuboctahedron]", "Au2": "5 Al (1 at 2.51 and 4 at 2.59 Å) and 4 Ca at 3.31 Å", "Al1 and Al2": "4 Au at 2.59 Å, 4 Al at 3.08 Å and 4 Ca at 3.42 Å [distorted cuboctahedron]", "Al3": "3 Au (1 at 2.51 and 2 at 2.59 Å), 2 Ag at 2.59 Å and 4 Ca at 3.33 Å"}, "lowest_mixture_of_other_formulas": [{"formula": "Ca2Au3Al4", "space_group": "Pnma", "share_of_atoms": 0.9, "formation_energy_eV_per_atom": -0.687, "structure_is_by_analogy": true}, {"formula": "Ag", "share_of_atoms": 0.1}], "energy_above_that_mixture_meV_per_atom": 16}, "notes_on_the_results": {"notes": ["No lower state came from starting with parallel spins."]}, "run_times": {"relaxation_and_ground_state": ["The learned potential PET-MAD, first guess at the structure, which DFT may not use (10 atoms): 12 s on 4 vCPUs (AMD EPYC).", "Our DFT code, r²SCAN single point, 5 runs (10 atoms): from 14 s (192 k-points, light settings) to 26 s (192 k-points, spin-polarised, light settings) on 4 vCPUs (AMD EPYC), summing to 1.7 min.", "Our DFT code, r²SCAN relaxation, 2 runs (10 atoms): 14 s (196 k-points, 6 steps) and 16 s (432 k-points, 5 steps) on 16 vCPUs (AMD EPYC).", "Our DFT code, r²SCAN single point with band energies (10 atoms, 256 k-points, bands at 121 k-points): 14 s on 16 vCPUs (AMD EPYC).", "Our DFT code, r²SCAN single point with density of states (10 atoms, 147 k-points, 1,176-point k-mesh for the density of states): 12 s on 16 vCPUs (AMD EPYC).", "Our DFT code, r²SCAN+SOC single point with density of states (10 atoms, 147 k-points, 1,176-point k-mesh for the density of states): 39 s on 16 vCPUs (AMD EPYC).", "Together these used 33 vCPU-minutes."]}}